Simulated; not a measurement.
{"formula": "WNiRh2", "space_group": "Pmmn", "property": "Bader charges", "method": {"name": "r²SCAN, with Bader's analysis of the density", "program": "our DFT code", "known_error": "In our tests on over 100 crystals, our DFT code's and VASP's mean charges of an element differed by 0.01 e in the median, and by about 0.3 e at most, in perchlorates, where our DFT code's match a calculation with all the electrons."}, "notes": ["A Bader charge is not an oxidation state: in a salt it's usually smaller, and in an alloy it also counts how the atoms share the space.", "Our own script averages the atoms' charges, and gives any maximum of the density on a bond between two like atoms of a non-metal or metalloid to those atoms.", "Electrons between the atoms, as in an electride, count as an atom's unless the density has a maximum there.", "The values leave out spin–orbit coupling."], "structure": {"origin_choice": 2, "cell": {"a": 4.248, "b": 5.41, "c": 4.64}, "sites": [["W", "2a", 0.25, 0.25, 0.1626], ["Ni", "2b", 0.25, 0.75, 0.166], ["Rh", "4e", 0.25, 0.0032, 0.6792]], "relaxed_in": "r²SCAN", "starting_structure": "a calculated one from the Alexandria database"}, "values": {"mean_charges_e": {"W": 1.06, "Ni": -0.08, "Rh": -0.49}, "mean_basin_volumes_Å3": {"W": 13.1, "Ni": 10.7, "Rh": 14.7}}, "ground_state": {"method": "r²SCAN", "program": "our DFT code", "energy_above_hull_meV_per_atom": 0, "magnetic_order": "none"}, "run_times": {"this_property": ["Our DFT code, r²SCAN single point with Bader charges (8 atoms, 864 k-points): 42 s on 4 vCPUs (AMD EPYC)."]}}